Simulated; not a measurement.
{"series": "Capture at the (+2/+1) level of interstitial Ir, in several hosts", "what_changes": "the host", "about": "These values are gathered from the members' own records, and the series may have further members that aren't given here. A pair of members is compared in the methods that have both. The methods disagree on it if two put it in opposite orders, each by more than any stated margin, and it's otherwise too close to tell if one is within that margin. Signs are counted likewise. A percentage is null where the mean size is within the margin. Agreement between methods doesn't show that they're right.", "quantities": [{"quantity": "the level above the valence band, in eV", "methods_and_checks": ["DFT, in supercells of 120 to 224 sites, with the screened hybrid HSE06, r²SCAN with 1/ε∞ of exact exchange (DD-r²SCAN), the middle-range hybrid HISS and plain r²SCAN. Each has its own band edges and its own curves, along the line between the two charges' minima. A small v is a vacancy. HSE06's levels passed their lab check, missing 55 measured ones, mostly in Si, Ge and GaN, by 0.13 eV on average (10% of the gap), while HISS's and r²SCAN's failed it. HSE06's differences within a host missed by 0.14 eV, nearly their own mean size, its only three in oxides were about 0.4 eV too shallow, and no gate oxide or silicon nitride was checked."], "members": [{"member": "Ir_i in zinc-blende GaAs", "note": "Its own record has further notes. In Ir_i(+2) the added Ir has taken a site of Ga, and the atom between the sites is the Ga that it ousted. In Ir_i(+1) the added Ir has taken a site of Ga, and the atom between the sites is the Ga that it ousted."}, {"member": "Ir_i in wurtzite GaN", "note": "+2 is never the stable charge.", "HSE06": 0.94, "DD-r²SCAN": 1.18, "HISS": 1.29, "r²SCAN": 0.49}, {"member": "Ir_i in monoclinic HfO₂", "HSE06": 2.33, "DD-r²SCAN": 2.85, "HISS": 3.01, "r²SCAN": 1.62}, {"member": "Ir_i in β-Si₃N₄", "note": "Its own record has further notes.", "HSE06": 1.54, "DD-r²SCAN": 1.88, "HISS": 1.96, "r²SCAN": 0.93}, {"member": "Ir_i in α-quartz SiO₂", "note": "Its own record has further notes.", "HSE06": 2.62, "DD-r²SCAN": 4.1, "HISS": 3.34}, {"member": "Ir_i in α-Al₂O₃", "HSE06": 4.55, "DD-r²SCAN": 5.74, "HISS": 5.32, "r²SCAN": 3.78}]}, {"quantity": "the mean of the two charges' relaxation energies, in eV", "methods_and_checks": ["DFT, in supercells of 120 to 224 sites, with the screened hybrid HSE06, r²SCAN with 1/ε∞ of exact exchange (DD-r²SCAN), the middle-range hybrid HISS and plain r²SCAN. Each has its own band edges and its own curves, along the line between the two charges' minima. A small v is a vacancy. These missed their lab check: 20 in HSE06, mostly in GaN, were too large by 0.17 eV on average (53% of their mean), as an offset and not a factor, though changes within a host were good to 28%."], "members": [{"member": "Ir_i in zinc-blende GaAs", "note": "Its own record has further notes. In Ir_i(+2) the added Ir has taken a site of Ga, and the atom between the sites is the Ga that it ousted. In Ir_i(+1) the added Ir has taken a site of Ga, and the atom between the sites is the Ga that it ousted."}, {"member": "Ir_i in wurtzite GaN", "note": "+2 is never the stable charge.", "HSE06": 0.6, "HISS": 0.66, "r²SCAN": 0.53}, {"member": "Ir_i in monoclinic HfO₂", "HSE06": 0.95, "DD-r²SCAN": 0.98, "HISS": 1.01, "r²SCAN": 0.9}, {"member": "Ir_i in β-Si₃N₄", "note": "Its own record has further notes.", "HSE06": 1.12, "DD-r²SCAN": 1.16, "r²SCAN": 1.04}, {"member": "Ir_i in α-quartz SiO₂", "note": "Its own record has further notes.", "HSE06": 1.76, "DD-r²SCAN": 1.82, "HISS": 1.85}, {"member": "Ir_i in α-Al₂O₃", "HSE06": 1.92, "DD-r²SCAN": 2.04, "HISS": 2.05, "r²SCAN": 1.89}]}, {"quantity": "the classical barrier to capturing an electron, in eV, where the level is in the gap and the curves give one under 2.5", "methods_and_checks": ["DFT, in supercells of 120 to 224 sites, with the screened hybrid HSE06, r²SCAN with 1/ε∞ of exact exchange (DD-r²SCAN), the middle-range hybrid HISS and plain r²SCAN. Each has its own band edges and its own curves, along the line between the two charges' minima. A small v is a vacancy. These missed their lab check: half of 16 in HSE06 were 0.12 to 2.3 eV where the measured activation energy is under 0.09, so a high one doesn't show that the real capture is slow."], "members": [{"member": "Ir_i in zinc-blende GaAs", "note": "Its own record has further notes. In Ir_i(+2) the added Ir has taken a site of Ga, and the atom between the sites is the Ga that it ousted. In Ir_i(+1) the added Ir has taken a site of Ga, and the atom between the sites is the Ga that it ousted."}, {"member": "Ir_i in wurtzite GaN", "note": "+2 is never the stable charge."}, {"member": "Ir_i in monoclinic HfO₂"}, {"member": "Ir_i in β-Si₃N₄", "note": "Its own record has further notes. HSE06's is over 2.5."}, {"member": "Ir_i in α-quartz SiO₂", "note": "Its own record has further notes. HSE06's is over 2.5. r²SCAN's rests on an extended curve."}, {"member": "Ir_i in α-Al₂O₃"}]}, {"quantity": "the classical barrier to capturing a hole, in eV, where the level is in the gap and the curves give one under 2.5", "methods_and_checks": ["DFT, in supercells of 120 to 224 sites, with the screened hybrid HSE06, r²SCAN with 1/ε∞ of exact exchange (DD-r²SCAN), the middle-range hybrid HISS and plain r²SCAN. Each has its own band edges and its own curves, along the line between the two charges' minima. A small v is a vacancy. These missed their lab check: half of 16 in HSE06 were 0.12 to 2.3 eV where the measured activation energy is under 0.09, so a high one doesn't show that the real capture is slow."], "members": [{"member": "Ir_i in zinc-blende GaAs", "note": "Its own record has further notes. In Ir_i(+2) the added Ir has taken a site of Ga, and the atom between the sites is the Ga that it ousted. In Ir_i(+1) the added Ir has taken a site of Ga, and the atom between the sites is the Ga that it ousted. HSE06's, DD-r²SCAN's, HISS's and r²SCAN's rest on an extended curve.", "HISS": 0.0, "r²SCAN": 0.0}, {"member": "Ir_i in wurtzite GaN", "note": "+2 is never the stable charge.", "r²SCAN": 0.0}, {"member": "Ir_i in monoclinic HfO₂", "note": "HSE06's, DD-r²SCAN's, HISS's and r²SCAN's rest on an extended curve."}, {"member": "Ir_i in β-Si₃N₄", "note": "Its own record has further notes. HSE06's, DD-r²SCAN's, HISS's and r²SCAN's rest on an extended curve.", "HSE06": 0.03, "r²SCAN": 0.0}, {"member": "Ir_i in α-quartz SiO₂", "note": "Its own record has further notes.", "r²SCAN": 0.03}, {"member": "Ir_i in α-Al₂O₃", "note": "HSE06's and HISS's rest on an extended curve."}]}]}